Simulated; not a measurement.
{"formula": "Ag10Si4O13", "space_group": "P-1", "property": "point defect", "of": {"defect": "F on O's site", "site": ["O", "2i", 0.0158, 0.791, 0.1226]}, "method": {"name": "r²SCAN supercell at one k-point, searched from several starting structures in PBEsol, corrected for its size, and set against HSE06's band edges", "program": "VASP 6.6.1, with our DFT code for the band edges and the permittivity, and pydefect 0.10.1 for the correction"}, "notes": ["Only the nearest neighbours are listed, so longer bonds may be left out.", "The remaining notes are on the crystal's structure and ground state.", "r²SCAN puts Cu's and Ag's filled d levels too high, so such a compound's gap is typically 0.8 to 1.5 eV too narrow, and can close."], "caution": "Some of these results are doubtful; see the notes after them.", "structure": {"cell": {"a": 7.996, "b": 9.211, "c": 11.367, "alpha": 112.49, "beta": 98.25, "gamma": 101.56}, "sites": [["Ag", "2i", 0.0114, 0.1968, 0.076], ["Ag", "2i", 0.1231, 0.5983, 0.1341], ["Ag", "2i", 0.1678, 0.7192, 0.4202], ["Ag", "2i", 0.1539, 0.4058, 0.4205], ["Ag", "2i", 0.2131, 0.1654, 0.5626], ["Ag", "2i", 0.3208, 0.3695, 0.9295], ["Ag", "2i", 0.3049, 0.0693, 0.0606], ["Ag", "2i", 0.3836, 0.7673, 0.0431], ["Ag", "2i", 0.4269, 0.8691, 0.3282], ["Ag", "2i", 0.4297, 0.267, 0.4076], ["Si", "2i", 0.0716, 0.966, 0.2499], ["Si", "2i", 0.2159, 0.577, 0.7451], ["Si", "2i", 0.2637, 0.9106, 0.7344], ["Si", "2i", 0.4464, 0.5118, 0.2511], ["O", "2i", 0.0158, 0.791, 0.1226], ["O", "2i", 0.1093, -0.005, 0.7082], ["O", "2i", 0.1154, 0.4093, 0.6166], ["O", "2i", 0.1572, 0.7287, 0.7216], ["O", "2i", 0.1691, 0.5797, 0.8793], ["O", "2i", 0.1768, 0.1185, 0.2231], ["O", "2i", 0.1893, 0.9588, 0.376], ["O", "2i", 0.2745, 0.4215, 0.1271], ["O", "2i", 0.3675, 0.8872, 0.6208], ["O", "2i", 0.3894, 0.5578, 0.3892], ["O", "2i", 0.3914, 0.0143, 0.8809], ["O", "2i", 0.4311, 0.6176, 0.7606], ["O", "2i", 0.4318, 0.3268, 0.7556]], "relaxed_in": "r²SCAN", "starting_structure": "a measured one from the Crystallography Open Database"}, "values": {"host_band_gap_eV": 1.63, "stable_charges": [1, 0], "transition_levels": [{"charges": "+1/0", "above_valence_band_eV": 1.58, "below_conduction_band_eV": 0.05, "kind": "shallow donor"}], "formation_energy_with_fermi_level_at_valence_band_top_eV": {"+1": -0.1, "0": 1.48, "-1": 3.85}, "formation_energy_with_fermi_level_in_mid_gap_eV": 0.71, "growth_for_these_energies": {"chemical_potentials_from_elements_at_0_K_eV": {"F": -2.48, "O": -0.42}, "in_equilibrium_with": ["the phases into which the crystal would decompose, in its place", "solid SiO₂ from the Materials Project", "solid Ag₄SiO₄ from the Materials Project", "solid Ag₂F from the Materials Project", "solid Ag₃O from the Materials Project"]}}, "ground_state": {"method": "r²SCAN", "program": "our DFT code", "energy_above_hull_meV_per_atom": 23, "magnetic_order": "none"}, "notes_on_the_results": {"notes": ["Charges from +1 to −1 were calculated, in a supercell of 108 atoms whose images lie 10.9 Å apart. There, at one mean-value k-point, away from Γ, VASP relaxed twelve defect structures with PBEsol, and then, with r²SCAN, the best at each charge that the defect held. A relaxation stops, often at its first step in the second functional, once it is predicted to gain under 4 meV more in the first or 8 meV in the second, and that gain is counted. One that runs out of steps may have up to 50 meV left. The size correction (after Kumagai and Oba) uses a static permittivity of 9.8 to 15.2 by axis. Of three sites it is on the one that is lowest at a charge of +1, by 0.18 and 1.17 eV in PBEsol. Its other charges were started only there, and on another site its levels may differ. Of the 13 sites that O has, only three were calculated.", "Aligned by the mean electrostatic potential, HSE06's valence-band top lies 0.77 eV below r²SCAN's, and its conduction-band bottom 0.21 eV above r²SCAN's, whose gap is 0.65 eV with the supercell's settings. Unless it is said below, a deep level stays put while those edges move, so its depth changes by that edge's shift.", "The level (+1/0) is shallow: no deeper state of its electron was found by a search that began in PBEsol, and a hydrogen-like model with a calculated band mass of 0.52 free-electron masses binds it by roughly 0.052 eV. No negative state was found to be stable in the gap (though the crossing (+1/−1) lies only 0.34 eV inside the conduction band).", "At a charge of +1, it has 1 Si at 1.65 Å, where O had 1 Si at 1.62 Å and 2 Ag at 2.16 to 2.29 Å (of which 2 Ag are now 2.50 to 2.58 Å away).", "At a charge of −1 it or the atoms near it can rearrange, but the best such structure that was found misses being stable by 0.74 eV where it comes nearest: it has 1 Si at 1.64 Å, where O had 1 Si at 1.62 Å and 2 Ag at 2.16 to 2.29 Å (of which 2 Ag are now 2.56 Å away), and lies 0.5 Å off the site.", "By these energies the crystal can't form from O₂ at 1000 K and 1 bar (−1.10 eV for O), so, of the growths that its competing phases allow, the one that needs the least of that gas is taken, whether or not it is the best. These energies put the crystal 23 meV per atom above its competing phases of other formulas, which is within the functional's error, so it is taken as level with them, which narrows the chemical potentials' range or fixes them.", "At a charge of −1 the extra electrons spread widely from each of the search's usual starting structures that settled in PBEsol, whose conduction band lies too low. So three distorted starting structures were relaxed again at a k-point where that band lies 0.38 eV higher. The lowest structure that kept those electrons localised was relaxed in r²SCAN at the usual k-point, but gave no such state there. A DX centre isn't ruled out.", "With the Fermi level less than 0.10 eV above the valence-band top its energy is below zero, so it would form until it had pushed the Fermi level back.", "The remaining notes are on the crystal's structure and ground state.", "The crystal's relaxation moved far from the starting structure."], "on_the_method": {"known_error": "Twenty donors' levels were 0.15 eV from measured ones on average, but the seven deeper than 0.1 eV were 0.4 off and the worst 1.4; formation energies were 0.5 eV off for Schottky and Frenkel pairs, nearly all in halides, and a like calculation of neutral oxygen vacancies was 0.8 eV off."}}, "run_times": {"this_property": ["Our DFT code, r²SCAN single point (54 atoms, 18 k-points): 15 s on 16 vCPUs (AMD EPYC).", "Our DFT code, HSE06 single point with band energies (54 atoms, 12 k-points, bands at 1 k-point): 7.5 min on 32 vCPUs (AMD EPYC).", "Our DFT code, r²SCAN single point with band energies (54 atoms, 36 k-points, bands at 4 k-points): 28 s on 16 vCPUs (AMD EPYC).", "Our DFT code, r²SCAN DFPT Γ-point phonons, permittivity and Born charges with their ground state (54 atoms, 60 k-points, further k-points of its own for the field's response): 61 min on 16 vCPUs (AMD EPYC).", "pydefect, finite-size charge corrections, 12 runs: 2 to 3 s each on 4 vCPUs (Intel Xeon), summing to 25 s.", "Its runs, timed or not, include those on the perfect crystal, and any on an element, but not those behind its hull of competing phases."]}}